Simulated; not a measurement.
{"formula": "CuTe", "space_group": "Pmmn", "property": "relaxed structure and ground state", "method": {"name": "revPBE", "program": "dft", "in_general": "The crystal is relaxed with density functional theory in a plane-wave PAW code, using revPBE, a GGA functional, with spin. DFT starts from a learned potential's guess (PET-MAD or PET-OMat) where that lies near the starting structure, and from the starting structure too where the guess goes far. A few collinear magnetic orders are tried wherever a moment survives, and the relaxation keeps the starting symmetry unless such an order lowers it. All this is at 0 K, for perfectly ordered crystals, without zero-point energy, spin–orbit coupling, a Hubbard U or long-range dispersion forces."}, "caution": "Some of these results are doubtful; see the notes after them.", "values": {"volume_Å3_per_atom": 34.98, "density_g_per_cm3": 4.54, "formation_energy_eV_per_atom": -0.09, "band_gap_eV": 0.0, "magnetic_order": "none"}, "structure": {"origin_choice": 2, "cell": {"a": 3.289, "b": 4.077, "c": 10.433}, "sites": [["Cu", "2a", 0.25, 0.25, 0.0259], ["Te", "2b", 0.25, 0.75, 0.1849]], "relaxed_in": "revPBE", "starting_structure": "a measured one from the Crystallography Open Database", "before_relaxation": {"space_group": "Pmmn", "origin_choice": 2, "cell": {"a": 3.155, "b": 4.092, "c": 6.956}, "sites": [["Cu", "2a", 0.25, 0.25, 0.0473], ["Te", "2b", 0.25, 0.75, 0.2787]]}}, "measured": ["Measured at an unlisted temperature: a = 3.155 Å, b = 4.092 Å and c = 6.956 Å (Pertlik, Mineralogy and Petrology 71, 149, 2001; COD 1526237). The relaxed volume is 55.8% larger. In the measured cell, the relaxed fractional coordinates put the farthest atom 0.65 Å from its measured place. One Te atom's 2 nearest Te in the measured crystal lie at a mean of 3.15 Å, and in the relaxed one the same atoms lie at a mean of 3.29 Å. Either the calculation or the measurement may be at fault, since published coordinates are often much less sure than the cell."], "notes_on_the_results": {"notes": ["Relaxed CuTe: space group Pmmn, 4 atoms in the primitive cell, 34.98 Å³ per atom, 4.54 g/cm³", "Neighbours: Cu has 4 Te (2 at 2.63 and 2 at 2.75 Å) and 6 Cu (4 at 2.67 and 2 at 3.29 Å). Te has 4 Cu (2 at 2.63 and 2 at 2.75 Å).", "The strongest bonds, judged by their lengths, form layers, and the shortest contact between those is Te–Te at 7.08 Å.", "DFT ends in this structure from a learned potential's guess, which lay near the starting structure.", "Formation energy: −0.090 eV per atom, from fcc Cu (space group Fm-3m) and trigonal Te (space group P3_121).", "Magnetism: no moments. No lower state came from starting with parallel spins.", "Band gap (revPBE): none, so it is a metal. The density of states at the Fermi level, averaged over about 0.1 eV, is 0.37 per eV per atom."], "on_the_method": {"caveats": ["Its layers, chains or molecules are all but unbound in this functional, so its volume probably depends on where the relaxation stopped."]}}, "run_times": {"this_calculation": ["revPBE single point, 4 runs (4 atoms): from 4 s (108 k-points, spin-polarised) to 6 s (252 k-points, spin-polarised, light settings) on 4 vCPUs (AMD EPYC), summing to 20 s.", "revPBE relaxation, 2 runs (4 atoms): 14 s (270 k-points, 11 steps) and 26 s (392 k-points, 18 steps) on 4 vCPUs (AMD EPYC).", "revPBE relaxation (4 atoms, 1,560 k-points, 8 steps): 13 s on 16 vCPUs (AMD EPYC).", "revPBE single point with band energies (4 atoms, 324 k-points, bands at 282 k-points): 9 s on 4 vCPUs (AMD EPYC).", "Together these used 8.1 vCPU-minutes."]}}